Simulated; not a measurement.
{"formula": "Mg8Pt2Bi3", "space_group": "Cmmm", "property": "relaxed structure and formation energy", "method": {"name": "r²SCAN", "program": "dft", "known_error": "On compounds other than oxides and halides in our tests, it missed measured formation enthalpies by 0.06 eV per atom and volumes by 1.6% on average. Its competing phases and elements may have used any of our builds. Put on one zero, their energies agreed within 0.13 meV per atom in nine of ten, but about one magnetic run in fifty ended in another state."}, "notes": ["The values with spin–orbit coupling rest on a further run, with no atom moved. All the others leave it out. In our tests on four compounds of Pb, formation energies lay 0.12 eV per atom below measured enthalpies on average without the coupling, and 0.03 below with it.", "The hull is built from a list of measured and predicted phases of these elements, in the same method. Most of those were relaxed by a learned potential and then loosely by DFT, which in a few left the potential's cell as it was.", "In our tests the cohesive energies of 22 transition metals missed by 0.4 eV per atom on average, and a compound carries its elements' errors in proportion.", "Without spin–orbit coupling, which lowers free atoms of Tl, Pb, Bi and Po, the cohesive energy is too high.", "The states at the Fermi level are averaged over about 0.1 eV.", "A label such as Mg1 counts that element's sites, in the structure's order.", "The formation energy is relative to hcp Mg, fcc Pt and rhombohedral Bi.", "Our list of phases has no other structure of this formula, so none was compared."], "caution": "Some of these results are doubtful; see the notes after them.", "values": {"formation_energy_eV_per_atom": -0.406, "energy_above_hull_meV_per_atom": 109, "cohesive_energy_eV_per_atom": 2.86, "band_gap_eV": 0.0, "states_at_fermi_level_per_eV_per_atom": 0.23, "unenhanced_sommerfeld_coefficient_mJ_per_K2_per_mol_of_atoms": 0.54, "density_g_per_cm3": 6.6, "volume_Å3_per_atom": 23.45, "magnetic_order": "none", "formation_energy_with_spin_orbit_eV_per_atom": -0.386, "band_gap_with_spin_orbit_eV": 0.0, "states_at_fermi_level_with_spin_orbit_per_eV_per_atom": 0.21, "dimensions_of_bonding": 3, "is_polar": false, "nearest_neighbours_Å": {"Mg–Pt": 2.72, "Mg–Bi": 2.93}, "neighbours": {"Mg1": "2 Pt at 2.72 Å, 5 Mg (1 at 2.75 and 4 at 3.16 Å) and 2 Bi at 2.97 Å", "Mg2": "2 Pt at 2.73 Å, 6 Mg (1 at 2.75 and 5 at 3.50 Å) and 4 Bi (2 at 2.93 and 2 at 3.48 Å)", "Mg3": "2 Pt at 2.74 and 2.81 Å, 5 Mg (1 at 2.93, 2 at 3.16 and 2 at 3.50 Å) and 3 Bi (2 at 3.14 and 1 at 3.29 Å)", "Pt": "8 Mg at 2.72 to 2.81 Å and 1 Bi at 3.14 Å", "Bi1": "8 Mg (4 at 2.93 and 4 at 3.29 Å) and 2 Pt at 3.14 Å", "Bi2": "8 Mg (2 at 2.97, 4 at 3.14 and 2 at 3.48 Å) and 1 Bi at 3.31 Å"}, "lowest_mixture_of_other_formulas": [{"formula": "Mg3Bi2", "space_group": "Ia-3", "share_of_atoms": 0.577, "formation_energy_eV_per_atom": -0.324, "structure_is_from": "the Materials Project"}, {"formula": "Mg2Pt", "space_group": "I4/mcm", "share_of_atoms": 0.231, "formation_energy_eV_per_atom": -0.739, "structure_is_from": "the Materials Project"}, {"formula": "Mg3Pt2", "space_group": "C2/c", "share_of_atoms": 0.192, "formation_energy_eV_per_atom": -0.82, "structure_is_from": "our own calculations"}], "energy_above_that_mixture_meV_per_atom": 109}, "structure": {"cell": {"a": 9.32, "b": 13.923, "c": 4.698}, "sites": [["Mg", "4i", 0, 0.1768, 0], ["Mg", "4i", 0, 0.3743, 0], ["Mg", "8q", 0.2227, 0.1464, 0.5], ["Pt", "4j", 0, 0.2748, 0.5], ["Bi", "2c", 0.5, 0, 0.5], ["Bi", "4g", 0.1778, 0, 0]], "relaxed_in": "r²SCAN", "before_relaxation": {"source": "a calculated one from the Alexandria database", "space_group": "Cmmm", "cell": {"a": 9.048, "b": 15.195, "c": 4.597}, "sites": [["Mg", "4i", 0, 0.1618, 0], ["Mg", "4i", 0, 0.3523, 0], ["Mg", "8q", 0.2367, 0.1525, 0.5], ["Pt", "4j", 0, 0.2594, 0.5], ["Bi", "2c", 0.5, 0, 0.5], ["Bi", "4g", 0.2145, 0, 0]]}}, "notes_on_the_results": {"notes": ["DFT reaches this structure both by itself and after a learned potential has taken the relaxation's first steps. No distortion of lower symmetry was looked for, except any that an order of spins or orbitals brings, so the crystal may be unstable against one.", "In a separate calculation of its elastic constants at 0 K, a strain lowered the structure's energy, so it came out mechanically unstable. These values are for it undistorted.", "No moments survive from a start with parallel spins."]}, "run_times": {"relaxation_and_ground_state": ["The learned potential PET-MAD, first guess at the structure, which DFT may not use (13 atoms): 10 s on 4 vCPUs (Intel Xeon).", "r²SCAN single point, 3 runs (13 atoms): from 10 s (120 k-points, light settings) to 16 s (32 k-points, spin-polarised) on 4 vCPUs (Intel Xeon), summing to 38 s.", "r²SCAN single point, 2 runs (13 atoms): 7 s (120 k-points, spin-polarised, light settings) and 15 s (288 k-points) on 16 vCPUs (Intel Xeon).", "r²SCAN relaxation, 2 runs (13 atoms): 9 s (54 k-points, 12 steps) and 18 s (120 k-points, 7 steps) on 16 vCPUs.", "r²SCAN relaxation (13 atoms, 54 k-points, 3 steps): 13 s on 4 vCPUs (Intel Xeon).", "r²SCAN single point with band energies (13 atoms, 144 k-points, bands at 137 k-points): 14 s on 16 vCPUs (Intel Xeon).", "r²SCAN single point with density of states (13 atoms, 90 k-points, 720-point k-mesh for the density of states): 38 s on 16 vCPUs (Intel Xeon).", "r²SCAN+SOC single point with density of states (13 atoms, 90 k-points, 720-point k-mesh for the density of states): 61 s on 16 vCPUs (Intel Xeon).", "Together these used 47 vCPU-minutes."]}}